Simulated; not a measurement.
{"formula": "SbSI", "space_group": "Pnma", "property": "the elastic constants, and the bulk, shear and Young's moduli", "method": {"name": "small strains, starting from the crystal as relaxed in PBE", "program": "our DFT code", "run_in": "PBE", "as_run": ["Our DFT code strained the relaxed crystal, in PBE."], "by_quantity": ["elastic constant C₁₁, elastic constant C₁₂, elastic constant C₁₃, elastic constant C₃₃, elastic constant C₄₄, elastic constant C₆₆: PBE; from a calculation that gave no moduli"], "in_general": "The cell is strained slightly along each independent direction, its atoms are relaxed, and the elastic constants are read from the stresses, in the ground state's own method and magnetic order. The moduli are Hill's means for a dense polycrystal at 0 K. They say how a perfect crystal gives at first, and nothing of when it yields or breaks. Our DFT code, VASP or ABINIT gives the forces and stresses, and our own scripts fit the constants to them. Outside our DFT code they also relax the atoms, and they correct VASP's stress for its cutoff."}, "notes": ["Our DFT code strained the relaxed crystal, in PBE."], "caution": "Some of these results are doubtful; see the notes after them.", "structure": {"cell": {"a": 9.061, "b": 4.118, "c": 10.931}, "sites": [["Sb", "4c", 0.0964, 0.25, 0.1252], ["S", "4c", 0.3459, 0.25, 0.4689], ["I", "4c", 0.0331, 0.25, 0.6881]], "relaxed_in": "PBE", "starting_structure": "a measured one from the Crystallography Open Database"}, "values": {"bulk_modulus_in_GPa": null, "shear_modulus_in_GPa": null, "Young's_modulus_in_GPa": null}, "notes_on_the_results": {"notes": ["Elastic constants in GPa (atoms relaxed under strains of about 1%, x along a and y in the plane of a and b): C₁₁ = 9.4, C₁₂ = 1.1, C₁₃ = 3.0, C₂₂ = 47.2, C₂₃ = 3.4, C₃₃ = 7.2, C₄₄ = 3.5, C₅₅ = 3.9, C₆₆ = 0.1.", "Hill's mean would give a bulk modulus of 7.0 GPa and a shear modulus of 2.9 GPa. Those may be far off, and don't count as results, since the strain ε₆ costs too little to tell whether the crystal is mechanically stable."]}, "run_times": {"this_calculation": ["Our DFT code, PBE relaxation in a fixed cell for the elastic constants, 6 runs (12 atoms, 60 k-points): from 12 s (5 steps) to 49 s (7 steps) on 16 vCPUs (AMD EPYC), summing to 3.2 min.", "Our DFT code, PBE relaxation in a fixed cell for the elastic constants (12 atoms, 60 k-points, 5 steps): 92 s on 4 vCPUs (AMD EPYC).", "Together these used 57 vCPU-minutes."]}}